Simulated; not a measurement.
{"what": "The passage of one Co atom through graphene with no defect, at 2% biaxial tension.", "series": ["Metals through graphene with no defect, at 2% biaxial tension (the metal changes)", "Co through graphene with no defect, under biaxial tension (the strain changes)"], "method": "Plane-wave PAW DFT in our DFT code, with a smooth cutoff about 510 eV, Gaussian smearing of 0.05 eV, a dipole correction and a search for lower electronic states at each minimum and top. Structures, and every value that names no other method, are from r²SCAN+rVV10 on a shifted 2×2 k-mesh, at its own lattice constant. The values of HSE06+rVV10, rev-vdW-DF2, RPBE are single points at those structures, and not their own minima or saddles. HSE06's rVV10 has our DFT code's own fitted damping. RPBE has no dispersion. Each value under energies includes the change that r²SCAN+rVV10 gave on a shifted 4×4 k-mesh. The periodic cell is neutral, with one guest, and the sheet free-standing, with no substrate, metal film or field. Energies are static, with no zero-point or thermal terms, and with collinear spin and no spin–orbit coupling.", "search": "The learned potential PET-MAD-S 1.6 proposed the structures: it dropped the atom on up to ten spots of each face (or of one, where they're alike) and put it at 16 random places in the sheet, all within 2.3 Å of the cell's middle, and relaxed 12 ways through, of which 2 had their minima relaxed in DFT. The minima and tops given here were then relaxed in r²SCAN+rVV10, with every atom free and the cell fixed, the tops by a climbing elastic band. The atom was also dropped on any of the usual sites that those lacked in r²SCAN+rVV10 itself. The path is the lowest over all those hops, which may be joined through copies by symmetry. Hops that looked far lower than the highest weren't climbed. No path was tried on which the atom stays behind in place of one of the sheet's, so a lower route may exist. The landings and the path were chosen on the coarser k-mesh. In choosing the deepest minimum, two more within 0.15 eV of the lowest were also compared on the finer one.", "lab_check": "The barriers are unchecked, as we found no measured one for a metal's passage through a known opening. Against related measurements, mostly on supported sheets or bulk crystals, r²SCAN+rVV10 missed two of our marks. Taking a top under the free atom's energy plus 0.3 eV as passable, it gave 4 of 5 reported outcomes (3 of them inferred with DFT's help), but not the only one that was blocked, Au at bilayer silica. For K on graphene it gave a binding 46% (0.46 eV) stronger, and a height just over 7% lower, than those on graphite, against marks of 25% and 7%. It met our marks on 6 bond lengths in graphene's holes (1.2% off on average; 4 are EXAFS fits of N-doped carbon powders) and on adatoms' sites and magnetism (5 of 6 right, but not Co's site).", "known_errors": "The search can miss a lower path or minimum. A second one, with other random starts and twice the effort, moved 5 of 58 random cases' barriers by over 0.1 eV: one down by 0.4 eV (53%), and four up by 8 to 14%. Another learned potential led DFT to a barrier over 0.1 eV lower in 2 of 27 (by 4 to 5%), and to such a deeper minimum in 1 of 28 (by 7% of its binding). Cells about twice as large moved 10 barriers by 0.05 eV on average (1.5% of their mean, but 45% of the smallest), and their binding energies by up to 7%, though the cases that depend most on the k-mesh weren't among them. In 4 cases VASP, on the same structures, differed by up to 0.02 eV in the barrier (at most 8%) and up to 0.13 eV in the binding energy (29% of that one).", "definitions": "A minimum counts if the guest has pulled none of the sheet's atoms from its place, or else only where no other was found. A landing is the lowest such one that an atom dropped from that side relaxed into, which can lie within the sheet, or at which the proposed paths stopped at over 0.5 Å from the middle on that side, if the way from there has the same top. A barrier is the path's top over that landing, so it leaves out the energy to get away again afterwards. The binding energy is the free atom's and the empty sheet's, less that of the deepest minimum that counts, which needn't lie on the path. A height is over the sheet's middle plane, as that lies about the atom. The solid metal is hcp Co.", "empty_sheet": {"cell": "C72", "unstrained_lattice_constant_A": 2.455, "faces_are_alike": true, "widest_straight_channel_radius_to_the_nuclei_A": 1.45, "buckling_A": 0.0, "cell_moment_muB": {"r²SCAN+rVV10": 0.0, "HSE06+rVV10": 0.0, "rev-vdW-DF2": 0.0, "RPBE": 0.0}, "work_function_of_the_upper_face_eV": 4.44}, "free_atom_moment_muB": {"r²SCAN+rVV10": 3.0, "HSE06+rVV10": 3.0, "rev-vdW-DF2": 3.0, "RPBE": 3.0}, "outcome": "In r²SCAN+rVV10 the cell's moment is 3 μB at the upper landing and 1 at the top, so the barrier assumes that the spin changes freely on the way.", "energies": {"barrier_from_above_eV": {"r²SCAN+rVV10": 6.63, "HSE06+rVV10": 7.26, "rev-vdW-DF2": 6.38, "RPBE": 6.75}, "binding_energy_eV": {"r²SCAN+rVV10": 0.98, "HSE06+rVV10": 0.43, "rev-vdW-DF2": 1.12, "RPBE": 0.44}, "top_over_the_free_atom_eV": {"r²SCAN+rVV10": 5.65, "HSE06+rVV10": 6.83, "rev-vdW-DF2": 5.26, "RPBE": 6.31}, "deepest_minimum_over_the_solid_metal_eV": {"r²SCAN+rVV10": 3.92}, "top_over_the_solid_metal_eV": {"r²SCAN+rVV10": 10.54}}, "agreement": {"barrier_from_above": "The 4 functionals span 0.88 eV (13% of r²SCAN+rVV10's value), and agree on the sign.", "binding_energy": "The 4 functionals span 0.69 eV (70% of r²SCAN+rVV10's value), and agree on the sign.", "top_over_the_free_atom": "The 4 functionals span 1.57 eV (28% of r²SCAN+rVV10's value), and agree on the sign."}, "rates": {"about": "log₁₀ of the passages a second of an atom at the upper landing, by Arrhenius's law with an assumed, and not calculated, attempt frequency of 10¹³ per second. It leaves out getting away on the far side, and the atom's leaving by easier ways.", "at_100_C": {"r²SCAN+rVV10": -76.5, "HSE06+rVV10": -85.1, "rev-vdW-DF2": -73.2, "RPBE": -78.2, "spread_in_decades": 11.9}, "at_400_C": {"r²SCAN+rVV10": -36.6, "HSE06+rVV10": -41.4, "rev-vdW-DF2": -34.8, "RPBE": -37.5, "spread_in_decades": 6.6}}, "landing_from_above": {"height_A": 1.72, "nearest_neighbours_A": {"C": [2.24, 2.25, 2.25, 2.26, 2.26, 2.26]}, "guest_hirshfeld_moment_muB": 2.71, "guest_bader_charge_e": 0.35, "largest_move_of_a_sheet_atom_A": 0.02, "cell_moment_muB": {"r²SCAN+rVV10": 2.77, "HSE06+rVV10": 2.57, "rev-vdW-DF2": 1.0, "RPBE": 1.0}, "about_the_moments": "On so coarse a k-mesh a hybrid can give a sheet with little or no gap a false moment.", "work_function_of_the_upper_face_eV": 4.13}, "top_of_the_path": {"height_A": -0.25, "nearest_neighbours_A": {"C": [1.74, 1.74, 1.76, 1.76, 2.0, 2.0]}, "guest_hirshfeld_moment_muB": 0.88, "guest_bader_charge_e": 0.78, "sheet_bonds_opened": ["C–C from 1.45 to 2.45 Å", "C–C from 1.45 to 2.44 Å"], "largest_move_of_a_sheet_atom_A": 1.01, "cell_moment_muB": {"r²SCAN+rVV10": 1.0, "HSE06+rVV10": 1.0, "rev-vdW-DF2": 1.0, "RPBE": 1.0}, "work_function_of_the_upper_face_eV": 4.44, "energy_of_bending_the_sheet_alone_eV": 10.55}, "path": {"about": "From above to below, in r²SCAN+rVV10, without the finer mesh. Energies count from the landing from above, and the images' include the smearing's entropy.", "steps": [{"minimum_eV": 0.0, "height_A": 1.72, "nearest_neighbours_A": {"C": [2.24, 2.25, 2.25, 2.26, 2.26, 2.26]}}, {"hop": "climbed", "top_eV": 6.57, "images_height_A": [1.72, 1.72, 1.26, 0.71, -0.25, -1.11, -1.64, -1.72], "images_eV": [0.0, 0.01, 2.91, 5.17, 6.58, 4.06, 0.38, 0.0], "images_cell_moment_muB": [2.8, 2.8, 1.0, 1.0, 1.0, 1.0, 2.6, 2.8]}, {"minimum_eV": 0.0, "height_A": -1.72, "nearest_neighbours_A": {"C": [2.24, 2.25, 2.25, 2.26, 2.26, 2.26]}}]}, "structures": {"about": "Cartesian positions in Å, from r²SCAN+rVV10, of the guest and of 24 of the sheet's atoms about its way.", "cell": [[15.023, 0.0, 0.0], [-7.512, 13.01, 0.0], [0.0, 0.0, 14.0]], "empty": ["C 0.00 1.45 0.00", "C 1.25 0.72 0.00", "C -1.25 3.61 0.00", "C 0.00 2.89 0.00", "C 2.50 -2.89 0.00", "C 1.25 -0.72 0.00", "C 2.50 -1.45 0.00", "C 2.50 1.45 0.00", "C 3.76 0.72 0.00", "C 1.25 3.61 0.00", "C 2.50 2.89 0.00", "C 3.76 -0.72 0.00", "C -3.76 0.72 0.00", "C -2.50 -2.89 0.00", "C -1.25 -3.61 0.00", "C -3.76 -0.72 0.00", "C -2.50 -1.45 0.00", "C -2.50 1.45 0.00", "C -1.25 0.72 0.00", "C -2.50 2.89 0.00", "C 0.00 -2.89 0.00", "C 1.25 -3.61 0.00", "C -1.25 -0.72 0.00", "C 0.00 -1.45 0.00"], "landing_from_above": ["Co 0.00 0.00 1.71", "C 0.00 1.46 -0.02", "C 1.26 0.73 -0.01", "C -1.25 3.62 0.00", "C 0.00 2.91 -0.01", "C 2.51 -2.89 0.00", "C 1.26 -0.73 -0.01", "C 2.52 -1.45 0.00", "C 2.52 1.45 0.00", "C 3.76 0.72 0.00", "C 1.25 3.62 0.00", "C 2.51 2.89 0.00", "C 3.76 -0.73 0.00", "C -3.76 0.72 0.00", "C -2.51 -2.89 0.00", "C -1.25 -3.62 0.00", "C -3.76 -0.73 0.00", "C -2.52 -1.45 -0.01", "C -2.52 1.45 0.01", "C -1.26 0.73 0.00", "C -2.51 2.89 0.00", "C 0.00 -2.91 0.00", "C 1.25 -3.62 0.00", "C -1.26 -0.73 -0.02", "C 0.00 -1.45 -0.01"], "top_of_the_path": ["Co -0.41 0.00 -0.10", "C 0.24 1.61 -0.24", "C 1.40 0.83 -0.31", "C -1.25 3.61 0.08", "C 0.07 2.96 -0.08", "C 2.57 -2.93 -0.17", "C 1.39 -0.83 -0.31", "C 2.62 -1.48 -0.25", "C 2.62 1.48 -0.25", "C 3.84 0.73 -0.22", "C 1.32 3.67 -0.12", "C 2.57 2.93 -0.18", "C 3.84 -0.73 -0.22", "C -3.92 0.74 0.41", "C -2.54 -2.92 0.23", "C -1.25 -3.61 0.08", "C -3.92 -0.74 0.41", "C -2.72 -1.52 0.56", "C -2.72 1.52 0.56", "C -1.71 0.66 0.90", "C -2.54 2.92 0.24", "C 0.07 -2.96 -0.08", "C 1.32 -3.67 -0.11", "C -1.71 -0.66 0.90", "C 0.24 -1.61 -0.24"]}, "run_times": ["relaxation with r²SCAN+rVV10 in our DFT code (2 atoms): 4 s on 8 vCPUs (AMD EPYC).", "starting structures, relaxed by the learned potential PET-MAD-S 1.6 (72 atoms): 87 s on 4 vCPUs (AMD EPYC).", "r²SCAN+rVV10 relaxations in our DFT code, with searches for lower electronic states, 7 runs (72 to 73 atoms): 101 to 1,715 s each on 16 vCPUs (AMD EPYC, Intel Xeon).", "a search for resting places and paths, by the learned potential PET-MAD-S 1.6 (73 atoms): 563 s on 8 vCPUs (Intel Xeon).", "r²SCAN+rVV10 climbing elastic band in our DFT code, with a search for lower electronic states at its top, 2 runs (73 atoms): 2,542 to 2,698 s each on 16 vCPUs (AMD EPYC).", "single points in our DFT code, with searches for lower electronic states, by r²SCAN+rVV10, rev-vdW-DF2, RPBE, 6 runs (1 to 73 atoms): 174 to 1,004 s each on 16 vCPUs (AMD EPYC, AMD EPYC 9755, Intel Xeon 6975P-C).", "HSE06+rVV10 single point in our DFT code, started from r²SCAN+rVV10's, with searches for lower electronic states, 4 runs (1 to 73 atoms): 27 to 52 s each on one H200.", "single points in our DFT code, with searches for lower electronic states, by r²SCAN+rVV10 (72 atoms): 153 s on 16 vCPUs (Intel Xeon).", "r²SCAN+rVV10 relaxation of the solid metal in our DFT code (2 atoms): 12 s on 8 vCPUs (AMD EPYC)."]}